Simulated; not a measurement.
{"formula": "Cs2AgPmCl6", "space_group": "Fm-3m", "property": "band gap", "method": {"name": "HSE06, without phonons or spin–orbit coupling", "program": "our DFT code"}, "notes": ["Real 4f levels can lie within the gap, and absorb light below it.", "The remaining notes are on the crystal's structure and ground state.", "Pm is calculated as trivalent, with its 4f electrons held in the core, so their moment and levels are left out. Its PAW file is pslibrary's, regenerated with an added f projector that was set by agreement with VASP."], "structure": {"cell": {"a": 10.763}, "sites": [["Cs", "8c", 0.25, 0.25, 0.25], ["Ag", "4a", 0, 0, 0], ["Pm", "4b", 0.5, 0.5, 0.5], ["Cl", "24e", 0.25, 0, 0]], "relaxed_in": "r²SCAN+rVV10", "starting_structure": "a guess, made by putting other elements into another crystal's structure, and relaxing or resizing it with learned potentials"}, "values": {"band_gap_eV": 5.25, "gap_type": "indirect", "valence_top_at": "L", "conduction_bottom_at": "Γ", "least_direct_gap_eV": 5.38, "least_direct_gap_at": "L"}, "ground_state": {"method": "r²SCAN+rVV10", "program": "our DFT code", "energy_above_hull_meV_per_atom": 0, "band_gap_eV": 4.22, "magnetic_order_without_4f_moments": "none"}, "notes_on_the_results": {"on_the_method": {"known_error": "In our tests on ten ionic halides to which it gave 4 to 6 eV, HSE06 was 1.1 to 2.6 eV narrower than the measured band gap."}}, "run_times": {"this_property": ["Our DFT code, HSE06 single point with band energies (10 atoms, 16 k-points, bands at 2 k-points): 32 s on 16 vCPUs (Intel Xeon)."]}}